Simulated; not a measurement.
{"formula": "CsTl2TiBr6", "space_group": "C2/m", "property": "effective masses", "method": {"name": "r²SCAN+U+rVV10 without spin–orbit coupling or phonons, as the bare bands' conductivity masses, averaged over each edge's carriers at 300 K", "program": "The DFT code and BoltzTraP2 26.3.1"}, "notes": ["A carrier's mass is the harmonic mean over directions.", "The distance to the next band is the least at one k-point, among the states within 0.1 eV of the edge.", "The masses are averaged over magnetic domains.", "The moments are held in their order, which a real crystal may have lost at 300 K. Another order, even of nearly the same energy, can halve or double a heavy mass.", "Values are capped at 50 mₑ. A heavier mass is only rough, and the interpolation's noise can make it far too light.", "These masses can depend strongly on the U, and with the same U two codes differed by a quarter in one of our tests. Real carriers in such a crystal may hop as small polarons, which are left out.", "The remaining notes are on the crystal's structure and ground state.", "In our tests on five chlorides and bromides, the gap in r²SCAN with a U was up to 1.5 eV too narrow.", "r²SCAN+U+rVV10 can choose the wrong magnetic order, or give one to a crystal that really has none.", "A U can give moments to a compound with one d electron that really has none, as it does the metal SrVO₃, and VO₂, whose ions really pair.", "With a U, an order of the d orbitals can distort a crystal far more than it really does."], "caution": "Some of these results are doubtful; see the notes after them.", "values": {"electron_mass_mₑ": 15, "electron_masses_by_direction_mₑ": {"at 3° from the normal to the bc plane": 10, "at 3° from c": 16, "along b": 24}, "electron_density_of_states_mass_mₑ": 7.8, "effective_density_of_conduction_states_at_300_K_per_cm3": 5.4e+20, "distance_to_the_next_conduction_band_of_its_spin_eV": 0.0, "hole_mass_mₑ": 6.0, "hole_masses_by_direction_mₑ": {"along a": 3.0, "along b": 6.2, "normal to the ab plane": "over 50"}, "hole_density_of_states_mass_mₑ": 7.1, "effective_density_of_valence_states_at_300_K_per_cm3": 4.7e+20, "distance_to_the_next_valence_band_of_its_spin_eV": 0.98}, "structure": {"cell": {"a": 12.485, "b": 7.473, "c": 8.42, "beta": 113.34}, "sites": [["Cs", "2a", 0, 0, 0], ["Tl", "4i", 0.2103, 0, 0.694], ["Ti", "2d", 0, 0.5, 0.5], ["Br", "4i", 0.3173, 0, 0.2131], ["Br", "8j", 0.0908, 0.256, 0.3717]], "relaxed_in": "r²SCAN+U+rVV10 (U = 1.4 eV on Ti)", "starting_structure": "a calculated one from the Alexandria database"}, "ground_state": {"method": "r²SCAN+U+rVV10", "program": "dft", "energy_above_hull_meV_per_atom": 64, "magnetic_order": "antiferromagnetic", "kind_of_order_is_decided_in_this_method": false}, "notes_on_the_results": {"notes": ["Holes: 2.97 mₑ along a, 6.20 along b and 370 normal to the ab plane, with a harmonic mean of 5.99. Their density-of-states mass, with all bands and valleys, is 7.10 mₑ. At the edge's own wavevector, the next band of its spin lies 1.16 eV lower. Among the states within 0.1 eV of the edge, that vertical distance falls to about 0.98 eV.", "The magnetic cell is twice as large as the crystal's primitive cell. That folds the bands, so the next band can be the same one, brought from another wavevector.", "The remaining notes are on the crystal's structure and ground state.", "The crystal's relaxation began in space group R3 with 10 atoms in the primitive cell, and didn't keep that symmetry, though it ended within 0.03 Å of some that it had lacked.", "The magnetic order is undecided, since the lowest states are too close to rank with confidence."], "on_the_method": {"known_error": "We have no test on magnets or on bands as narrow as its electrons' and holes', whose masses depend strongly on the functional and the U, and whose real carriers often hop as small polarons."}}, "run_times": {"this_property": ["r²SCAN+U+rVV10 single point with band energies, 5 runs (20 atoms, 60 k-points, spin-polarised): from 19 s (bands at 1 k-point) to 5.8 min (bands at 320 k-points) on 16 vCPUs, summing to 11 min.", "BoltzTraP2, band interpolation and Boltzmann transport (20 atoms, 6 bands, 306 irreducible k-points): 4 s on 4 vCPUs (Intel Xeon).", "Together these used 3.0 vCPU-hours."]}}